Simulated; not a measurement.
{"formula": "LiCo2TeO6", "space_group": "P1", "property": "a calculation that gave no result", "of": {"calculation": "the spins' linear response", "settings": {"transition": "Curie", "functional": "r2SCAN"}}, "method": {"name": "the spins' linear response, for the crystal as relaxed in r²SCAN+U (U = 2.3 eV on Co)", "program": "dft"}, "notes": ["The remaining notes are on the crystal's structure and ground state.", "In our tests on oxides, the gap in r²SCAN with a U missed measured ones by 0.5 eV on average, and was about as often too wide as too narrow.", "r²SCAN+U can choose the wrong magnetic order, or give one to a crystal that really has none.", "With a U, an order of the d orbitals can distort a crystal far more than it really does."], "caution": "The crystal's structure or ground state is in some doubt; see the notes after the results.", "structure": {"cell": {"a": 5.096, "b": 5.136, "c": 5.43, "alpha": 91.66, "beta": 116.43, "gamma": 119.27}, "sites": [["Li", "1a", 0, 0, 0], ["Co", "1a", 0.4428, 0.2089, 0.6623], ["Co", "1a", 0.4579, 0.7203, 0.1769], ["Te", "1a", 0.0512, 0.514, 0.5759], ["O", "1a", 0.2399, 0.8998, 0.8504], ["O", "1a", 0.2499, 0.7753, 0.3734], ["O", "1a", 0.5202, 0.6044, 0.856], ["O", "1a", 0.5919, 0.438, 0.3661], ["O", "1a", 0.9395, 0.3193, 0.8455], ["O", "1a", 0.9416, 0.1301, 0.3687]], "relaxed_in": "r²SCAN+U (U = 2.3 eV on Co)", "starting_structure": "a calculated one from the Alexandria database"}, "ground_state": {"method": "r²SCAN+U", "program": "dft", "energy_above_hull_meV_per_atom": 87, "magnetic_order": "ferrimagnetic", "kind_of_order_is_decided_in_this_method": false}, "notes_on_the_results": {"notes": ["The calculation in r²SCAN gave no ordering temperature. The response leaves out the U with which the crystal was relaxed. In this calculation its electrons settled in a metallic state, which is probably not their lowest, so there are no values.", "The remaining notes are on the crystal's structure and ground state.", "The crystal's relaxation began in space group R3 with 10 atoms in the primitive cell, and didn't keep that symmetry.", "The crystal lies 87 meV per atom above another structure of this formula, one from our own calculations in space group P31c."]}, "run_times": {"this_calculation": ["r²SCAN single point (10 atoms, 168 k-points, spin-polarised, light settings): 33 s on 16 vCPUs (Intel Xeon)."]}}